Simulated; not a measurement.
{"formula": "C8H8FNO", "space_group": "Cc", "property": "spin–orbit splittings at the band edges", "method": {"name": "r²SCAN with spin–orbit coupling", "program": "dft", "known_error": "In our tests on 11 semiconductors with no atom heavier than tellurium, r²SCAN's split-off energies were typically 5% under the measured ones (in Carrier and Wei, arXiv:cond-mat/0403409), while its gaps are usually too narrow, and its spin splittings have had only one test against measurement (Sakano et al., arXiv:1205.3005)."}, "notes": ["The bands, and so the gap, were made self-consistent with spin–orbit coupling, with no atom moved.", "Coordinates of k are in the reciprocal axes of the conventional cell.", "The remaining notes are on the crystal's structure and ground state.", "In a crystal of molecules, the gap in r²SCAN+rVV10 was typically 35 to 45% narrower than by G₀W₀ in our tests."], "structure": {"cell": {"a": 4.494, "b": 16.937, "c": 9.427, "beta": 94.32}, "sites": [["C", "4a", 0, 0.012, 0], ["C", "4a", 0.07, 0.3821, 0.0729], ["C", "4a", 0.0653, 0.3518, 0.822], ["C", "4a", 0.172, 0.3973, 0.939], ["C", "4a", 0.2113, 0.0678, 0.9356], ["C", "4a", 0.2627, 0.2216, 0.4709], ["C", "4a", 0.3628, 0.1778, 0.5884], ["C", "4a", 0.3599, 0.208, 0.3373], ["H", "4a", 0.1186, 0.1274, 0.9388], ["H", "4a", 0.1516, 0.417, 0.1635], ["H", "4a", 0.1456, 0.3637, 0.7186], ["H", "4a", 0.2524, 0.0527, 0.8265], ["H", "4a", 0.2796, 0.1902, 0.691], ["H", "4a", 0.2752, 0.2429, 0.2468], ["H", "4a", 0.4206, 0.0683, 1.0022], ["H", "4a", 0.4377, 0.4579, 0.8092], ["O", "4a", 0.4386, 0.481, 0.6249], ["N", "4a", 0.3805, 0.4557, 0.9117], ["F", "4a", 0.0607, 0.2797, 0.4866]], "relaxed_in": "r²SCAN+rVV10", "starting_structure": "a measured one from the Crystallography Open Database"}, "values": {"r²SCAN_gap_without_the_coupling_eV": 3.27, "r²SCAN_gap_with_the_coupling_eV": 3.27, "valence_top_at": "near k = (0.5, 0.17, 0.17)", "conduction_bottom_at": "zone-boundary point k = (0, 1, 0)", "valence_spin_splitting_meV": 0, "valence_spin_splitting_coefficient_α_eV_Å": "under 0.05", "conduction_spin_splitting_meV": 0, "conduction_spin_splitting_coefficient_α_eV_Å": "under 0.05"}, "ground_state": {"method": "r²SCAN+rVV10", "program": "dft", "energy_above_hull_meV_per_atom": 216, "magnetic_order": "none"}, "notes_on_the_results": {"notes": ["Without the coupling, neither edge is a threefold level that lies clear of the other bands, so no split-off energy is given.", "Spins at the valence edge: the band's two branches lie within 1 meV of each other. Near the zone-boundary point k = (0.5, 0.5, 0) they have no splitting that is linear in k, or one with a coefficient under 0.05 eV Å.", "Spins at the conduction edge: the band's two branches lie within 1 meV of each other. Near the zone-boundary point k = (0, 1, 0) they have no splitting that is linear in k, or one with a coefficient under 0.05 eV Å."]}, "run_times": {"this_property": ["r²SCAN single point, 2 runs (38 atoms): 8 s (45 k-points) and 11 s (108 k-points) on 16 vCPUs (AMD EPYC).", "r²SCAN single point with band energies, 2 runs (38 atoms, 45 k-points): 12 s (bands at 39 k-points) and 15 s (bands at 70 k-points) on 16 vCPUs (AMD EPYC).", "r²SCAN+SOC single point with band energies (38 atoms, 45 k-points, with a search for the band edges over many further k-points): 49 s on 16 vCPUs (AMD EPYC).", "Together these used 25 vCPU-minutes."]}}